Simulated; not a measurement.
{"formula": "Rb3Gd(PO4)2", "space_group": "P-3m1", "property": "Bader charges", "method": {"name": "r²SCAN, with Bader's analysis of the density", "program": "our DFT code", "known_error": "In our tests on over 100 crystals, our DFT code's and VASP's mean charges of an element differed by 0.01 e in the median, and by about 0.3 e at most, in perchlorates, where our DFT code's match a calculation with all the electrons."}, "notes": ["A Bader charge is not an oxidation state: in a salt it's usually smaller, and in an alloy it also counts how the atoms share the space.", "Our own script averages the atoms' charges, and gives any maximum of the density on a bond between two like atoms of a non-metal or metalloid to those atoms.", "The remaining notes are on the crystal's structure and ground state.", "The gap in r²SCAN is typically 20 to 30% too narrow, by our tests.", "r²SCAN can choose the wrong magnetic order, or give one to a crystal that really has none."], "caution": "The crystal's structure or ground state is in some doubt; see the notes after the results.", "values": {"mean_charges_e": {"Rb": 0.88, "Gd": 2.27, "P": 3.86, "O": -1.58}, "mean_basin_volumes_Å3": {"Rb": 25.2, "Gd": 14.6, "P": 2.8, "O": 17.0}}, "structure": {"cell": {"a": 5.752, "c": 8.078}, "sites": [["Rb", "1a", 0, 0, 0], ["Rb", "2d", "1/3", "2/3", 0.2536], ["Gd", "1b", 0, 0, 0.5], ["P", "2d", "1/3", "2/3", 0.7309], ["O", "2d", "1/3", "2/3", 0.9181], ["O", "6i", 0.1871, 0.8129, 0.6635]], "relaxed_in": "r²SCAN", "starting_structure": "a calculated one, made by putting other elements into a structure from the Materials Project or the Crystallography Open Database and relaxing it with the learned potential PET-OMat"}, "ground_state": {"method": "r²SCAN", "program": "our DFT code", "energy_above_hull_meV_per_atom": 0, "magnetic_order": "ferromagnetic", "kind_of_order_is_decided_in_this_method": false}, "notes_on_the_results": {"notes": ["The remaining notes are on the crystal's structure and ground state.", "The magnetic order is undecided, since the lowest states are too close to rank with confidence."]}, "run_times": {"this_property": ["Our DFT code, r²SCAN single point with Bader charges (14 atoms, 288 k-points, spin-polarised): 16 s on 16 vCPUs (AMD EPYC)."]}}